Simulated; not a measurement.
{"material": "NbCr₂ on Cd₂SeTe(001)", "family": "metallic compounds on III–V and II–VI semiconductors", "design": {"semiconductor": "Cd2SeTe", "face": "(001)", "contact": "NbCr2"}, "name": "NbCr₂ on Cd₂SeTe(001)", "semiconductor": "Cd2SeTe", "semiconductor_face": "(001)", "contact": "NbCr2", "contact_structure": "relaxed from COD 1524739", "contact_space_group": "Fd-3m", "spin": "none, so any magnetic order is left out", "terminating_element": null, "segregated_element": null, "method": "Periodic cells of alternating semiconductor and contact, each with two interfaces and its own orientation of the contact, which takes the strain. The learned potential PET-MAD chose each cell's endings and arrangement. Our DFT code then relaxed all but the semiconductor's middle in r²SCAN (PAW, 480 eV). A barrier joins r²SCAN's Fermi level to the bulk's HSE06 band edges through the electrostatic potential in that middle, with spin–orbit coupling in the valence edge. It and the interface energy are means of the cell's two interfaces. The interface energy is against the bulk semiconductor and the strained contact, whose strain energy is the learned potential's, at the chemical potentials given, which are in the middle of any range that is left free, and against the pure element for any added atoms. That with no reservoir has each cell at the potentials that favour it least, of those that the two crystals allow with the difference between the two mixed elements held as given. A relaxation has settled once its forces are under 0.12 eV/Å and the next step promises under 0.03 eV, or once they are under 0.35 eV/Å and two steps have gained under 0.03 eV.", "check_against_measurements": {"summary": "This method failed its comparison with measurements on such contacts. Against 47 published barriers of cleanly laid contacts on III–V crystals, nearly all pure metals and two on an antimony-covered face, it was 0.30 eV off (root mean square), and 0.19 eV too low on average. The difference between two contacts on one crystal was 0.22 eV off, which is worse than the 0.17 eV of predicting none, though the difference between two semiconductors under one metal did beat that. These compounds, the ordered alloys and interface energies are unchecked. So these values are this method's, and aren't known to be a real contact's.", "properties": {}}, "notes": ["with one cell, the barrier is that of the arrangement found, and another search could give a different one", "every interface is clean and at 0 K; the search lets the outer 3 to 4 Å of each crystal mix, which for a reactive metal can take up most or all of the contact, as that may be only 11 Å thick", "the search is short and can miss the lowest arrangement, and the barriers have no image lowering or band bending", "the k-mesh is shifted to leave out the zone's centre, so states at a band's very edge aren't sampled; a negative barrier means that the Fermi level lies in the band, and its size is rough", "VASP supplied the band edges' small steps from the k-mesh to the true extrema, and the spin–orbit shift", "the two mixed elements' chemical potentials differ as the energies of formation of CdSe and CdTe do, or as nearly as the contact allows", "Cd₂SeTe is an ordered crystal, which stands for the alloy with equal parts", "a parent compound's calculated gap is 0.2 to 0.4 eV too narrow, so this crystal's is probably narrower than the real alloy's", "the comparison with measurements above has no II–VI crystal; in a separate one, electron barriers on ZnS, ZnTe and CdTe were nearly 0.4 eV too low"], "caution": "Some of these results are doubtful; see the notes after them.", "electron_barrier_eV": -0.09, "hole_barrier_eV": 1.19, "hse06_band_gap_eV": 1.1, "interface_energy_J_per_m2": 0.64, "interface_energy_with_no_reservoir_J_per_m2": 1.05, "values_are": "means over the cells", "cells_without_a_result": 0, "barrier_standard_error_eV": 0.14, "barrier_standard_error_is": "from the 0.14 eV by which such a contact's cells usually scatter", "chemical_potentials_against_the_elements_eV": {"Cd": -0.55, "Se": -0.95, "Te": -0.55, "Nb": -0.04, "Cr": -0.02}, "cells": [{"contact_face": "(100)", "contact_strains_percent": [2.9, 2.9], "area_angstrom2": 101.3, "formula": "Cd40Cr56Nb32Se29Te20", "electron_barrier_eV": -0.09, "hole_barrier_eV": 1.19, "interface_energy_J_per_m2": 0.64, "rough_electron_barriers_at_the_semiconductors_upper_and_lower_faces_from_the_field_in_its_middle_eV": [0.01, -0.19], "depth_of_the_deepest_atom_whose_bonding_differs_from_the_bulks_angstrom": 4.6, "k_mesh": [4, 4, 1], "largest_force_eV_per_angstrom": 0.078, "relaxation_settled": true, "thickest_mixed_layer_angstrom": 0.0, "contact_atoms": 88, "contact_atoms_over_3.6_angstrom_from_the_semiconductors": 56, "structure_from_the_learned_potential": {"lattice_angstrom": [[-9.0, 4.501, 0.0], [-4.5, -9.002, 0.0], [-2.267, 1.533, 39.737]], "species": ["Cr", "Cr", "Cr", "Cr", "Cr", "Cr", "Cr", "Cr", "Nb", "Nb", "Nb", "Nb", "Cr", "Cr", "Cr", "Cr", "Cr", "Cr", "Cr", "Cr", "Nb", "Nb", "Nb", "Nb", "Se", "Se", "Se", "Se", "Se", "Se", "Se", "Cd", "Cd", "Cd", "Cd", "Cd", "Te", "Te", "Te", "Te", "Te", "Cd", "Cd", "Cd", "Cd", "Cd", "Se", "Se", "Se", "Se", "Se", "Cd", "Cd", "Cd", "Cd", "Cd", "Te", "Te", "Te", "Te", "Te", "Cd", "Cd", "Cd", "Cd", "Cd", "Se", "Se", "Se", "Se", "Se", "Cd", "Cd", "Cd", "Cd", "Cd", "Te", "Te", "Te", "Te", "Te", "Cd", "Cd", "Cd", "Cd", "Cd", "Se", "Se", "Se", "Se", "Se", "Cd", "Cd", "Cd", "Cd", "Cd", "Te", "Te", "Te", "Te", "Te", "Cd", "Cd", "Cd", "Cd", "Cd", "Se", "Se", "Se", "Se", "Se", "Se", "Se", "Nb", "Nb", "Nb", "Nb", "Cr", "Cr", "Cr", "Cr", "Cr", "Cr", "Cr", "Cr", "Nb", "Nb", "Nb", "Nb", "Cr", "Cr", "Cr", "Cr", "Cr", "Cr", "Cr", "Cr", "Nb", "Nb", "Nb", "Nb", "Cr", "Cr", "Cr", "Cr", "Cr", "Cr", "Cr", "Cr", "Nb", "Nb", "Nb", "Nb", "Cr", "Cr", "Cr", "Cr", "Cr", "Cr", "Cr", "Cr", "Nb", "Nb", "Nb", "Nb", "Cr", "Cr", "Cr", "Cr", "Cr", "Cr", "Cr", "Cr", "Nb", "Nb", "Nb", "Nb"], "cartesian_positions_angstrom": [[-9.849, -5.444, -18.124], [-7.589, -0.958, -18.11], [-12.104, -4.331, -18.109], [-5.344, -2.078, -18.077], [-7.562, -6.589, -18.085], [-9.84, 0.16, -18.094], [-3.082, -3.22, -18.061], [-5.316, -7.723, -18.069], [-7.543, 1.82, -17.362], [-9.872, -2.624, -17.34], [-3.128, -0.371, -17.3], [-5.322, -4.912, -17.283], [-5.819, -0.263, -16.683], [-3.608, -6.979, -16.601], [-2.619, -5.017, -16.566], [-4.726, 1.935, -16.596], [-7.045, -2.71, -16.281], [-8.115, -4.891, -16.264], [-1.359, -2.576, -16.269], [-0.349, -0.517, -16.262], [-11.028, -4.898, -15.707], [-4.238, -2.646, -15.636], [-8.703, -0.398, -15.647], [-6.425, -7.186, -15.541], [-8.2, 2.151, -14.866], [-9.217, -3.054, -14.852], [-2.442, -0.765, -14.768], [-6.062, -4.58, -14.72], [-6.238, -0.908, -14.45], [-12.921, -3.354, -14.439], [-11.144, 0.138, -14.312], [-9.119, -6.643, -13.975], [-6.611, -7.012, -12.553], [-11.354, -2.052, -12.523], [-6.775, -2.734, -12.519], [-2.122, -2.293, -12.323], [-8.673, 2.302, -11.168], [-4.658, 2.248, -11.094], [-9.025, -2.244, -10.979], [-4.509, -2.319, -10.925], [-4.505, -6.712, -10.753], [-8.957, 0.183, -9.359], [-9.062, -4.563, -9.308], [-4.53, 0.056, -9.312], [-9.021, 4.338, -9.279], [-4.492, -4.463, -9.069], [-11.268, -4.51, -7.805], [-11.168, 0.009, -7.809], [-6.821, -4.495, -7.804], [-6.755, 0.001, -7.828], [-2.281, -0.007, -7.841], [-6.75, 2.25, -6.324], [-11.251, -2.25, -6.324], [-6.75, -6.751, -6.324], [-6.75, -2.25, -6.324], [-2.25, -2.25, -6.324], [-4.5, 2.25, -4.631], [-9.0, -2.25, -4.631], [-4.5, -6.751, -4.631], [-4.5, -2.25, -4.631], [-9.0, 2.25, -4.631], [-9.0, -4.501, -2.94], [-9.0, 0.0, -2.94], [-4.5, -4.501, -2.94], [-4.5, 0.0, -2.94], [0.0, 0.0, -2.94], [-11.251, -4.501, -1.47], [-11.251, 0.0, -1.47], [-6.75, -4.501, -1.47], [-6.75, 0.0, -1.47], [-2.25, 0.0, -1.47], [-6.75, 2.25, 0.0], [-11.251, -2.25, 0.0], [-6.75, -6.751, 0.0], [-6.75, -2.25, 0.0], [-2.25, -2.25, 0.0], [-4.5, 2.25, 1.693], [-9.0, -2.25, 1.693], [-4.5, -6.751, 1.693], [-4.5, -2.25, 1.693], [-9.0, 2.25, 1.693], [-9.0, -4.501, 3.384], [-9.0, 0.0, 3.384], [-4.5, -4.501, 3.384], [-4.5, 0.0, 3.384], [0.0, 0.0, 3.384], [-11.251, -4.501, 4.854], [-11.251, 0.0, 4.854], [-6.75, -4.501, 4.854], [-6.75, 0.0, 4.854], [-2.25, 0.0, 4.854], [-6.75, 2.25, 6.324], [-11.251, -2.25, 6.324], [-6.75, -6.751, 6.324], [-6.75, -2.25, 6.324], [-2.25, -2.25, 6.324], [-4.54, 2.101, 8.091], [-9.011, -2.365, 8.01], [-4.503, -6.903, 8.056], [-4.485, -1.834, 8.055], [-8.968, 2.569, 8.036], [-4.44, -4.346, 8.955], [-10.225, -4.625, 9.36], [-8.813, 0.106, 9.285], [-4.572, 0.54, 10.502], [-12.897, -4.084, 10.335], [-1.739, -3.321, 11.134], [-6.7, -1.571, 11.221], [-8.338, -5.255, 11.36], [-2.006, -0.22, 11.601], [-10.486, -2.019, 11.686], [-6.939, 1.888, 11.647], [-4.649, -4.927, 11.69], [-10.877, -4.571, 12.394], [-8.694, -0.039, 12.416], [-4.243, -2.282, 12.446], [-6.419, -6.713, 12.509], [-3.606, -6.817, 13.08], [-0.151, 0.115, 13.166], [-2.49, -4.555, 13.111], [-5.82, 0.051, 13.067], [-1.428, -2.103, 13.216], [-4.813, 2.153, 13.128], [-7.045, -2.306, 13.432], [-8.086, -4.401, 13.528], [-7.693, 2.3, 14.081], [-3.155, 0.048, 14.031], [-9.795, -2.28, 14.173], [-5.344, -4.471, 14.174], [-9.861, 0.569, 14.862], [-3.046, -2.792, 14.834], [-12.072, -3.925, 14.898], [-9.856, -5.071, 14.926], [-7.612, -0.549, 14.906], [-5.333, -1.672, 14.891], [-5.333, -7.302, 14.918], [-7.596, -6.18, 14.93], [-0.88, -1.078, 15.701], [-3.092, -5.622, 15.677], [-5.391, 1.148, 15.678], [-7.579, -3.361, 15.898], [-5.893, -5.626, 16.617], [-3.671, -1.106, 16.549], [-10.43, -3.368, 16.614], [-8.181, 1.137, 16.562], [-2.565, 1.13, 16.564], [-4.745, -3.352, 16.596], [-7.048, 3.378, 16.582], [-9.302, -1.1, 16.607], [-8.738, -5.635, 17.445], [-6.465, -1.092, 17.43], [-4.23, -7.861, 17.412], [-1.976, -3.354, 17.388], [-4.188, -5.066, 18.245], [-2.005, -0.54, 18.252], [-8.759, -2.786, 18.318], [-6.462, 1.687, 18.246], [-10.975, -1.672, 18.272], [-8.745, 2.83, 18.227], [-6.476, -3.927, 18.293], [-4.227, 0.573, 18.272], [-10.972, -4.474, 19.118], [-8.732, 0.007, 19.112], [-6.489, -6.763, 19.118], [-4.216, -2.216, 19.114], [-2.519, -4.485, 19.938], [-0.315, 0.014, 19.921], [-7.054, -2.221, 19.972], [-4.771, 2.251, 19.964], [-3.651, -6.75, 19.938], [-1.432, -2.235, 19.922], [-8.183, -4.488, 19.972], [-5.903, -0.002, 19.966], [-5.355, -4.48, 20.689], [-3.107, 0.002, 20.892], [-9.853, -2.236, 20.891], [-7.588, 2.273, 20.691]]}, "structure_relaxed_in_r2scan": {"lattice_angstrom": [[-9.0, 4.501, 0.0], [-4.5, -9.002, 0.0], [-2.274, 1.542, 39.672]], "species": ["Cr", "Cr", "Cr", "Cr", "Cr", "Cr", "Cr", "Cr", "Nb", "Nb", "Nb", "Nb", "Cr", "Cr", "Cr", "Cr", "Cr", "Cr", "Cr", "Cr", "Nb", "Nb", "Nb", "Nb", "Se", "Se", "Se", "Se", "Se", "Se", "Se", "Cd", "Cd", "Cd", "Cd", "Cd", "Te", "Te", "Te", "Te", "Te", "Cd", "Cd", "Cd", "Cd", "Cd", "Se", "Se", "Se", "Se", "Se", "Cd", "Cd", "Cd", "Cd", "Cd", "Te", "Te", "Te", "Te", "Te", "Cd", "Cd", "Cd", "Cd", "Cd", "Se", "Se", "Se", "Se", "Se", "Cd", "Cd", "Cd", "Cd", "Cd", "Te", "Te", "Te", "Te", "Te", "Cd", "Cd", "Cd", "Cd", "Cd", "Se", "Se", "Se", "Se", "Se", "Cd", "Cd", "Cd", "Cd", "Cd", "Te", "Te", "Te", "Te", "Te", "Cd", "Cd", "Cd", "Cd", "Cd", "Se", "Se", "Se", "Se", "Se", "Se", "Se", "Nb", "Nb", "Nb", "Nb", "Cr", "Cr", "Cr", "Cr", "Cr", "Cr", "Cr", "Cr", "Nb", "Nb", "Nb", "Nb", "Cr", "Cr", "Cr", "Cr", "Cr", "Cr", "Cr", "Cr", "Nb", "Nb", "Nb", "Nb", "Cr", "Cr", "Cr", "Cr", "Cr", "Cr", "Cr", "Cr", "Nb", "Nb", "Nb", "Nb", "Cr", "Cr", "Cr", "Cr", "Cr", "Cr", "Cr", "Cr", "Nb", "Nb", "Nb", "Nb", "Cr", "Cr", "Cr", "Cr", "Cr", "Cr", "Cr", "Cr", "Nb", "Nb", "Nb", "Nb"], "cartesian_positions_angstrom": [[-9.848, -5.438, -18.12], [-7.584, -0.948, -18.106], [-12.093, -4.287, -18.12], [-5.323, -2.069, -18.088], [-7.548, -6.582, -18.088], [-9.863, 0.154, -18.097], [-3.069, -3.248, -18.087], [-5.276, -7.713, -18.057], [-7.597, 1.838, -17.406], [-9.844, -2.612, -17.324], [-3.059, -0.41, -17.351], [-5.339, -4.902, -17.304], [-5.901, -0.418, -16.747], [-3.579, -6.93, -16.576], [-2.595, -5.033, -16.514], [-4.681, 2.023, -16.677], [-7.047, -2.699, -16.254], [-8.126, -4.917, -16.224], [-1.362, -2.625, -16.273], [-0.358, -0.502, -16.27], [-11.072, -4.868, -15.776], [-4.235, -2.664, -15.692], [-8.696, -0.418, -15.664], [-6.425, -7.18, -15.593], [-8.186, 2.141, -14.885], [-9.186, -3.081, -14.834], [-2.457, -0.783, -14.783], [-6.061, -4.57, -14.734], [-6.27, -1.012, -14.424], [-12.987, -3.388, -14.432], [-11.074, 0.169, -14.238], [-9.144, -6.537, -14.007], [-6.606, -7.019, -12.627], [-11.362, -2.064, -12.584], [-6.762, -2.702, -12.427], [-2.118, -2.307, -12.346], [-8.672, 2.305, -11.12], [-4.622, 2.262, -11.094], [-9.067, -2.252, -10.937], [-4.474, -2.304, -10.853], [-4.515, -6.72, -10.768], [-8.969, 0.169, -9.344], [-9.075, -4.569, -9.291], [-4.528, 0.081, -9.292], [-9.026, 4.353, -9.262], [-4.494, -4.489, -9.066], [-11.275, -4.51, -7.776], [-11.172, 0.006, -7.78], [-6.825, -4.498, -7.785], [-6.755, 0.005, -7.809], [-2.281, 0.001, -7.811], [-6.75, 2.25, -6.324], [-11.251, -2.25, -6.324], [-6.75, -6.751, -6.324], [-6.75, -2.25, -6.324], [-2.25, -2.25, -6.324], [-4.5, 2.25, -4.631], [-9.0, -2.25, -4.631], [-4.5, -6.751, -4.631], [-4.5, -2.25, -4.631], [-9.0, 2.25, -4.631], [-9.0, -4.501, -2.94], [-9.0, 0.0, -2.94], [-4.5, -4.501, -2.94], [-4.5, 0.0, -2.94], [0.0, 0.0, -2.94], [-11.251, -4.501, -1.47], [-11.251, 0.0, -1.47], [-6.75, -4.501, -1.47], [-6.75, 0.0, -1.47], [-2.25, 0.0, -1.47], [-6.75, 2.25, 0.0], [-11.251, -2.25, 0.0], [-6.75, -6.751, 0.0], [-6.75, -2.25, 0.0], [-2.25, -2.25, 0.0], [-4.5, 2.25, 1.693], [-9.0, -2.25, 1.693], [-4.5, -6.751, 1.693], [-4.5, -2.25, 1.693], [-9.0, 2.25, 1.693], [-9.0, -4.501, 3.384], [-9.0, 0.0, 3.384], [-4.5, -4.501, 3.384], [-4.5, 0.0, 3.384], [0.0, 0.0, 3.384], [-11.251, -4.501, 4.854], [-11.251, 0.0, 4.854], [-6.75, -4.501, 4.854], [-6.75, 0.0, 4.854], [-2.25, 0.0, 4.854], [-6.75, 2.25, 6.324], [-11.251, -2.25, 6.324], [-6.75, -6.751, 6.324], [-6.75, -2.25, 6.324], [-2.25, -2.25, 6.324], [-4.532, 2.1, 8.101], [-9.012, -2.382, 7.991], [-4.503, -6.897, 8.059], [-4.487, -1.832, 8.028], [-8.967, 2.527, 8.025], [-4.325, -4.333, 8.971], [-10.28, -4.626, 9.365], [-8.792, 0.068, 9.338], [-4.485, 0.576, 10.605], [-12.895, -4.0, 10.425], [-1.765, -3.365, 11.078], [-6.703, -1.464, 11.193], [-8.368, -5.25, 11.37], [-1.963, -0.248, 11.62], [-10.464, -2.018, 11.67], [-6.974, 1.952, 11.683], [-4.695, -4.916, 11.665], [-10.834, -4.536, 12.431], [-8.71, -0.029, 12.418], [-4.346, -2.269, 12.505], [-6.436, -6.699, 12.569], [-3.587, -6.784, 13.054], [-0.195, 0.22, 13.297], [-2.55, -4.594, 13.042], [-5.875, 0.076, 13.086], [-1.546, -2.3, 13.283], [-4.813, 2.156, 13.149], [-7.031, -2.268, 13.426], [-8.067, -4.419, 13.548], [-7.612, 2.287, 14.163], [-3.228, 0.046, 14.018], [-9.812, -2.23, 14.17], [-5.32, -4.497, 14.192], [-9.83, 0.59, 14.871], [-3.04, -2.788, 14.818], [-12.044, -3.924, 14.9], [-9.804, -5.042, 14.93], [-7.593, -0.543, 14.917], [-5.353, -1.673, 14.903], [-5.348, -7.324, 14.866], [-7.6, -6.162, 14.95], [-0.885, -1.07, 15.671], [-3.075, -5.623, 15.681], [-5.391, 1.162, 15.721], [-7.566, -3.337, 15.88], [-5.888, -5.619, 16.596], [-3.681, -1.085, 16.535], [-10.406, -3.347, 16.595], [-8.172, 1.143, 16.575], [-2.573, 1.125, 16.547], [-4.753, -3.345, 16.57], [-7.029, 3.401, 16.579], [-9.296, -1.096, 16.58], [-8.734, -5.631, 17.437], [-6.455, -1.07, 17.425], [-4.229, -7.856, 17.375], [-1.972, -3.345, 17.359], [-4.201, -5.052, 18.185], [-1.985, -0.535, 18.219], [-8.745, -2.778, 18.298], [-6.472, 1.704, 18.219], [-10.97, -1.661, 18.235], [-8.74, 2.836, 18.204], [-6.471, -3.922, 18.25], [-4.226, 0.593, 18.25], [-10.966, -4.47, 19.074], [-8.729, 0.018, 19.077], [-6.476, -6.762, 19.072], [-4.202, -2.203, 19.056], [-2.539, -4.486, 19.884], [-0.298, 0.03, 19.862], [-7.047, -2.23, 19.912], [-4.762, 2.263, 19.926], [-3.645, -6.72, 19.881], [-1.433, -2.232, 19.866], [-8.162, -4.47, 19.912], [-5.894, 0.014, 19.915], [-5.354, -4.465, 20.626], [-3.091, 0.013, 20.768], [-9.861, -2.212, 20.818], [-7.585, 2.286, 20.695]]}}], "notes_on_the_results": {"notes": ["in cell 1 the two interfaces together are rich in the semiconductor's anions, as the search could choose among a face's endings and add atoms; a real contact with fewer to draw on could have another barrier", "at electron barriers under 0.14 eV the Fermi level is inside r²SCAN's own conduction band, whose electrons may hold the barrier up", "the search could add or remove atoms at the chemical potentials given, as if from a reservoir, and the interface energy includes what that gained; had the two crystals been their only source, with pure elements left over or the alloy's proportions shifted, the same cells would give 1.05 J/m², or less if those elements reacted in turn", "along (001) this ordered alloy is a stack of pure planes, and the search tried only three of each face's four endings, so which parent compound's layer meets the contact, and a surplus of up to a plane, may come from that limit or from only a slight preference"]}, "run_times": ["structure search with the learned potential PET-MAD (177 atoms): 1,309 s on 16 vCPUs (AMD EPYC).", "r²SCAN relaxation in our DFT code (177 atoms): 473 s on 60 vCPUs (Intel Xeon).", "r²SCAN single point in our DFT code (177 atoms): 1,038 s on 60 vCPUs (AMD EPYC)."]}